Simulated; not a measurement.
{"formula": "C7H3NO4Zn", "space_group": "Pna2_1", "property": "band gap under pressure", "method": {"name": "r²SCAN+rVV10, from cells of slightly less and more volume with the shape and atoms relaxed, at 0 K", "program": "dft", "known_error": "In our tests of r²SCAN on nine mostly stiff crystals without moments, the gap's dE/d ln V was on average 1.0 eV from the measured one and its dE/dP 7 meV per GPa, though a soft crystal's error per GPa can be many times that."}, "notes": ["The remaining notes are on the crystal's structure and ground state.", "The gap in r²SCAN+rVV10 is typically 20 to 30% too narrow, by our tests."], "caution": "Some of these results are doubtful; see the notes after them.", "structure": {"cell": {"a": 8.12, "b": 6.604, "c": 12.864}, "sites": [["Zn", "4a", 0.1622, 0.0614, 0], ["C", "4a", 0.0305, 0.3077, 0.4632], ["C", "4a", 0.0748, 0.3855, 0.2783], ["C", "4a", 0.0879, 0.2416, 0.357], ["C", "4a", 0.1083, 0.3309, 0.1768], ["C", "4a", 0.1478, 0.049, 0.3311], ["C", "4a", 0.1816, 0.8904, 0.4114], ["C", "4a", 0.1809, 0.008, 0.2272], ["O", "4a", 0.0971, 0.8853, 0.4925], ["O", "4a", 0.1007, 0.7692, 0.9978], ["O", "4a", 0.1029, 0.45, 0.5074], ["O", "4a", 0.2001, 0.2694, 0.8917], ["N", "4a", 0.1567, 0.1431, 0.1514], ["H", "4a", 0.0336, 0.5377, 0.2962], ["H", "4a", 0.0922, 0.437, 0.1134], ["H", "4a", 0.2264, 0.8604, 0.2038]], "relaxed_in": "r²SCAN+rVV10", "starting_structure": "a measured one from the Crystallography Open Database"}, "values": {"gap_slope_with_pressure_meV_per_GPa": -169, "gap_slope_with_log_volume_eV": 3.92, "least_direct_gap_slope_with_log_volume_eV": null, "hydrostatic_bulk_modulus_GPa": 23.2}, "ground_state": {"method": "r²SCAN+rVV10", "program": "dft", "energy_above_hull_meV_per_atom": 210, "band_gap_eV": 3.35, "magnetic_order": "none"}, "notes_on_the_results": {"notes": ["With 2% less and more volume (steps of 0.02 in ln V), and the shape and atoms relaxed, the pressure changes by +0.47 and −0.46 GPa, which is a bulk modulus of 23.2 GPa. Each 1% of volume changes a by 0.92%, b by 0.05% and c by 0.03%.", "The r²SCAN+rVV10 gap changes by −81 meV when squeezed and by +75 meV when stretched, so dE/d ln V is 3.92 eV and dE/dP is −169.2 meV per GPa.", "The least direct gap changes by −89 meV when squeezed and by +79 meV when stretched. Those make no single slope. The squeezed side alone gives a dE/d ln V of 4.47 eV and the stretched side 3.93, and neither counts as a result."]}, "run_times": {"this_property": ["r²SCAN+rVV10 relaxation in a fixed cell, 8 runs (64 atoms, 72 k-points): from 32 s (4 steps) to 2.6 min (8 steps) on 16 vCPUs, summing to 11 min.", "r²SCAN+rVV10 single point with band energies, 3 runs (64 atoms, 18 k-points): from 13 s (bands at 33 k-points) to 65 s (bands at 34 k-points) on 16 vCPUs, summing to 97 s.", "Together these used 3.5 vCPU-hours."]}}